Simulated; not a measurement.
{"series": "A molecule breaks one of a surface atom's bonds (the etchant: HF; the surface: bare α-quartz SiO₂(0001), closed by siloxane bridges; the site: 1; the bond: to *O (a back bond); the atom's end groups: F₂; the atom's bonds to the solid: 2; the earlier steps: 2 × HF)", "what_changes": "the proton's relay", "about": "These values are gathered from the members' own records, and the series may have further members that aren't given here. A pair of members is compared in the methods that have both. The methods disagree on it if two put it in opposite orders, each by more than any stated margin, and it's otherwise too close to tell if one is within that margin. Signs are counted likewise. A percentage is null where the mean size is within the margin. Agreement between methods doesn't show that they're right.", "quantities": [{"quantity": "the barrier from the lowest earlier minimum on the surface to the saddle, in eV", "methods_and_checks": ["Plane-wave PAW DFT on slabs in VASP 6.6.1, with no zero-point terms. A learned potential proposed the structures, r²SCAN+rVV10 converged them, and any other method is a single point on those. Where 17 saddles from the same search were set against experiments, mostly for small molecules on silicon and metals, r²SCAN+rVV10's energy from the gas was off by 0.38 eV on average (70% of their mean size), and too low in 16. Against seven measured activation energies of eliminations from silanes, halodisilanes and germanes in the gas, r²SCAN+rVV10 with zero-point terms was off by 0.18 eV on average (8%), and missed our mark on the changes between like reactions (0.28 eV off, or about 100% of their mean size). On those molecules ωB97M-V (7%) and CCSD(T) (5%) met our marks. The highest step of one atom's removal didn't predict the measured activation energies of eight whole etches of Si and SiO₂, and missed our mark. Three of those, all by halogens or their atoms, had a stage for which no path to a stable product was found, and the other five were off by 0.8 eV on average (about 80%). These checks, and any counts of repeated searches, are from calculations in our DFT code, another code. The quickest 26 of 28 steps that were searched afresh in both codes had the same sort of outcome, though in one a search found only a part of the path. Their r²SCAN+rVV10 barriers and other energies differed by a mean 0.018 eV (under 2%), and by at most 0.05 eV but for two reaction energies (0.13 and 0.28 eV), whose searches probably found different products. The other 2 weren't compared. RPBE has no dispersion term, so can put a state that dispersion binds, as it does a large adsorbed molecule, far too high. The methods' agreement is therefore also counted without it. A value “on a cluster” is a hybrid's on the slab, corrected to the named method on a cluster that is cut from it, and so isn't independent of that hybrid's."], "members": [{"member": "HF", "note": "Its own record lists a doubt.", "r²SCAN+rVV10": 0.79, "CCSD(T) on a cluster": 1.1, "HSE06-D3(BJ)": 0.91, "rev-vdW-DF2": 0.75, "RPBE": 0.96, "ωB97M-V on a cluster": 0.96}, {"member": "H₂O", "note": "Its own record lists a doubt.", "r²SCAN+rVV10": 0.29, "CCSD(T) on a cluster": 0.47, "HSE06-D3(BJ)": 0.4, "rev-vdW-DF2": 0.29, "RPBE": 0.66, "ωB97M-V on a cluster": 0.38}, {"member": "NH₃", "note": "Only a later part of the step has a saddle."}, {"member": "none", "note": "Its own record lists a doubt.", "r²SCAN+rVV10": 0.79, "CCSD(T) on a cluster": 1.03, "HSE06-D3(BJ)": 0.93, "rev-vdW-DF2": 0.79, "RPBE": 1.15, "ωB97M-V on a cluster": 0.91}], "agreement": {"margin": 0.03, "all methods but CCSD(T) on a cluster and RPBE and ωB97M-V on a cluster": {"on_each_member's_sign": {"agree": 3, "disagree": 0}, "on_each_pair's_order": {"agree": 2, "disagree": 0, "too_close_to_tell": 1}}, "all methods": {"on_each_member's_sign": {"agree": 3, "disagree": 0}, "on_each_pair's_order": {"agree": 2, "disagree": 1}}, "HSE06-D3(BJ) against r²SCAN+rVV10": {"on_each_member's_sign": {"agree": 3, "disagree": 0}, "on_each_pair's_order": {"agree": 2, "disagree": 0, "too_close_to_tell": 1}, "mean_difference": 0.123, "mean_absolute_difference_as_percent_of_the_mean_size": 19.8, "mean_absolute_difference_in_changes_between_members_as_percent_of_their_mean_size": 6.0}, "rev-vdW-DF2 against r²SCAN+rVV10": {"on_each_member's_sign": {"agree": 3, "disagree": 0}, "on_each_pair's_order": {"agree": 2, "disagree": 0, "too_close_to_tell": 1}, "mean_difference": -0.0133, "mean_absolute_difference_as_percent_of_the_mean_size": 2.1, "mean_absolute_difference_in_changes_between_members_as_percent_of_their_mean_size": 8.0}, "CCSD(T) on a cluster against r²SCAN+rVV10": {"on_each_member's_sign": {"agree": 3, "disagree": 0}, "on_each_pair's_order": {"agree": 2, "disagree": 0, "too_close_to_tell": 1}, "mean_difference": 0.243, "mean_absolute_difference_as_percent_of_the_mean_size": 39.0, "mean_absolute_difference_in_changes_between_members_as_percent_of_their_mean_size": 26.0}, "RPBE against r²SCAN+rVV10": {"on_each_member's_sign": {"agree": 3, "disagree": 0}, "on_each_pair's_order": {"agree": 2, "disagree": 0, "too_close_to_tell": 1}, "mean_difference": 0.3, "mean_absolute_difference_as_percent_of_the_mean_size": 48.1, "mean_absolute_difference_in_changes_between_members_as_percent_of_their_mean_size": 40.0}, "ωB97M-V on a cluster against r²SCAN+rVV10": {"on_each_member's_sign": {"agree": 3, "disagree": 0}, "on_each_pair's_order": {"agree": 2, "disagree": 0, "too_close_to_tell": 1}, "mean_difference": 0.127, "mean_absolute_difference_as_percent_of_the_mean_size": 20.3, "mean_absolute_difference_in_changes_between_members_as_percent_of_their_mean_size": 16.0}}}, {"quantity": "the largest rise on the whole way from the reactants to the products, any desorption included, in eV", "methods_and_checks": ["Plane-wave PAW DFT on slabs in VASP 6.6.1, with no zero-point terms. A learned potential proposed the structures, r²SCAN+rVV10 converged them, and any other method is a single point on those. Where 17 saddles from the same search were set against experiments, mostly for small molecules on silicon and metals, r²SCAN+rVV10's energy from the gas was off by 0.38 eV on average (70% of their mean size), and too low in 16. Against seven measured activation energies of eliminations from silanes, halodisilanes and germanes in the gas, r²SCAN+rVV10 with zero-point terms was off by 0.18 eV on average (8%), and missed our mark on the changes between like reactions (0.28 eV off, or about 100% of their mean size). On those molecules ωB97M-V (7%) and CCSD(T) (5%) met our marks. The highest step of one atom's removal didn't predict the measured activation energies of eight whole etches of Si and SiO₂, and missed our mark. Three of those, all by halogens or their atoms, had a stage for which no path to a stable product was found, and the other five were off by 0.8 eV on average (about 80%). These checks, and any counts of repeated searches, are from calculations in our DFT code, another code. The quickest 26 of 28 steps that were searched afresh in both codes had the same sort of outcome, though in one a search found only a part of the path. Their r²SCAN+rVV10 barriers and other energies differed by a mean 0.018 eV (under 2%), and by at most 0.05 eV but for two reaction energies (0.13 and 0.28 eV), whose searches probably found different products. The other 2 weren't compared. RPBE has no dispersion term, so can put a state that dispersion binds, as it does a large adsorbed molecule, far too high. The methods' agreement is therefore also counted without it. A value “on a cluster” is a hybrid's on the slab, corrected to the named method on a cluster that is cut from it, and so isn't independent of that hybrid's."], "members": [{"member": "HF", "note": "Its own record lists a doubt.", "r²SCAN+rVV10": 0.79, "CCSD(T) on a cluster": 1.1, "HSE06-D3(BJ)": 0.91, "rev-vdW-DF2": 0.75, "RPBE": 0.96, "ωB97M-V on a cluster": 0.96}, {"member": "H₂O", "note": "Its own record lists a doubt. It includes the relay's own desorption. In r²SCAN+rVV10 its surface after the step lies 0.20 eV above the lowest product found, so a better way to the gas may need up to that much less.", "r²SCAN+rVV10": 0.65, "CCSD(T) on a cluster": 0.54, "HSE06-D3(BJ)": 0.6, "rev-vdW-DF2": 0.59, "RPBE": 0.66, "ωB97M-V on a cluster": 0.57}, {"member": "NH₃", "note": "Only a later part of the step has a saddle."}, {"member": "none", "note": "Its own record lists a doubt.", "r²SCAN+rVV10": 0.79, "CCSD(T) on a cluster": 1.03, "HSE06-D3(BJ)": 0.93, "rev-vdW-DF2": 0.79, "RPBE": 1.15, "ωB97M-V on a cluster": 0.91}], "agreement": {"margin": 0.03, "all methods but CCSD(T) on a cluster and RPBE and ωB97M-V on a cluster": {"on_each_member's_sign": {"agree": 3, "disagree": 0}, "on_each_pair's_order": {"agree": 2, "disagree": 0, "too_close_to_tell": 1}}, "all methods": {"on_each_member's_sign": {"agree": 3, "disagree": 0}, "on_each_pair's_order": {"agree": 2, "disagree": 1}}, "HSE06-D3(BJ) against r²SCAN+rVV10": {"on_each_member's_sign": {"agree": 3, "disagree": 0}, "on_each_pair's_order": {"agree": 2, "disagree": 0, "too_close_to_tell": 1}, "mean_difference": 0.07, "mean_absolute_difference_as_percent_of_the_mean_size": 13.9, "mean_absolute_difference_in_changes_between_members_as_percent_of_their_mean_size": 135.7}, "rev-vdW-DF2 against r²SCAN+rVV10": {"on_each_member's_sign": {"agree": 3, "disagree": 0}, "on_each_pair's_order": {"agree": 2, "disagree": 0, "too_close_to_tell": 1}, "mean_difference": -0.0333, "mean_absolute_difference_as_percent_of_the_mean_size": 4.5, "mean_absolute_difference_in_changes_between_members_as_percent_of_their_mean_size": 42.9}, "CCSD(T) on a cluster against r²SCAN+rVV10": {"on_each_member's_sign": {"agree": 3, "disagree": 0}, "on_each_pair's_order": {"agree": 2, "disagree": 0, "too_close_to_tell": 1}, "mean_difference": 0.147, "mean_absolute_difference_as_percent_of_the_mean_size": 29.6, "mean_absolute_difference_in_changes_between_members_as_percent_of_their_mean_size": 300.0}, "RPBE against r²SCAN+rVV10": {"on_each_member's_sign": {"agree": 3, "disagree": 0}, "on_each_pair's_order": {"agree": 2, "disagree": 0, "too_close_to_tell": 1}, "mean_difference": 0.18, "mean_absolute_difference_as_percent_of_the_mean_size": 24.2, "mean_absolute_difference_in_changes_between_members_as_percent_of_their_mean_size": 250.0}, "ωB97M-V on a cluster against r²SCAN+rVV10": {"on_each_member's_sign": {"agree": 3, "disagree": 0}, "on_each_pair's_order": {"agree": 2, "disagree": 0, "too_close_to_tell": 1}, "mean_difference": 0.07, "mean_absolute_difference_as_percent_of_the_mean_size": 16.6, "mean_absolute_difference_in_changes_between_members_as_percent_of_their_mean_size": 178.6}}}, {"quantity": "the saddle's energy from the gas, in eV", "methods_and_checks": ["Plane-wave PAW DFT on slabs in VASP 6.6.1, with no zero-point terms. A learned potential proposed the structures, r²SCAN+rVV10 converged them, and any other method is a single point on those. Where 17 saddles from the same search were set against experiments, mostly for small molecules on silicon and metals, r²SCAN+rVV10's energy from the gas was off by 0.38 eV on average (70% of their mean size), and too low in 16. Against seven measured activation energies of eliminations from silanes, halodisilanes and germanes in the gas, r²SCAN+rVV10 with zero-point terms was off by 0.18 eV on average (8%), and missed our mark on the changes between like reactions (0.28 eV off, or about 100% of their mean size). On those molecules ωB97M-V (7%) and CCSD(T) (5%) met our marks. The highest step of one atom's removal didn't predict the measured activation energies of eight whole etches of Si and SiO₂, and missed our mark. Three of those, all by halogens or their atoms, had a stage for which no path to a stable product was found, and the other five were off by 0.8 eV on average (about 80%). These checks, and any counts of repeated searches, are from calculations in our DFT code, another code. The quickest 26 of 28 steps that were searched afresh in both codes had the same sort of outcome, though in one a search found only a part of the path. Their r²SCAN+rVV10 barriers and other energies differed by a mean 0.018 eV (under 2%), and by at most 0.05 eV but for two reaction energies (0.13 and 0.28 eV), whose searches probably found different products. The other 2 weren't compared. RPBE has no dispersion term, so can put a state that dispersion binds, as it does a large adsorbed molecule, far too high. The methods' agreement is therefore also counted without it. A value “on a cluster” is a hybrid's on the slab, corrected to the named method on a cluster that is cut from it, and so isn't independent of that hybrid's."], "members": [{"member": "HF", "note": "Its own record lists a doubt.", "r²SCAN+rVV10": -0.06, "CCSD(T) on a cluster": 0.43, "HSE06-D3(BJ)": 0.22, "rev-vdW-DF2": 0.02, "RPBE": 0.75, "ωB97M-V on a cluster": 0.25}, {"member": "H₂O", "note": "Its own record lists a doubt.", "r²SCAN+rVV10": -0.65, "CCSD(T) on a cluster": -0.25, "HSE06-D3(BJ)": -0.39, "rev-vdW-DF2": -0.52, "RPBE": 0.4, "ωB97M-V on a cluster": -0.41}, {"member": "NH₃", "note": "Only a later part of the step has a saddle."}, {"member": "none", "note": "Its own record lists a doubt.", "r²SCAN+rVV10": 0.51, "CCSD(T) on a cluster": 0.82, "HSE06-D3(BJ)": 0.7, "rev-vdW-DF2": 0.56, "RPBE": 1.14, "ωB97M-V on a cluster": 0.68}], "agreement": {"margin": 0.03, "all methods but CCSD(T) on a cluster and RPBE and ωB97M-V on a cluster": {"on_each_member's_sign": {"agree": 2, "disagree": 1}, "on_each_pair's_order": {"agree": 3, "disagree": 0}}, "all methods": {"on_each_member's_sign": {"agree": 1, "disagree": 2}, "on_each_pair's_order": {"agree": 3, "disagree": 0}}, "HSE06-D3(BJ) against r²SCAN+rVV10": {"on_each_member's_sign": {"agree": 2, "disagree": 1}, "on_each_pair's_order": {"agree": 3, "disagree": 0}, "mean_difference": 0.243, "mean_absolute_difference_as_percent_of_the_mean_size": 59.8, "mean_absolute_difference_in_changes_between_members_as_percent_of_their_mean_size": 7.8}, "rev-vdW-DF2 against r²SCAN+rVV10": {"on_each_member's_sign": {"agree": 2, "disagree": 0, "too_close_to_tell": 1}, "on_each_pair's_order": {"agree": 3, "disagree": 0}, "mean_difference": 0.0867, "mean_absolute_difference_as_percent_of_the_mean_size": 21.3, "mean_absolute_difference_in_changes_between_members_as_percent_of_their_mean_size": 6.9}, "CCSD(T) on a cluster against r²SCAN+rVV10": {"on_each_member's_sign": {"agree": 2, "disagree": 1}, "on_each_pair's_order": {"agree": 3, "disagree": 0}, "mean_difference": 0.4, "mean_absolute_difference_as_percent_of_the_mean_size": 98.4, "mean_absolute_difference_in_changes_between_members_as_percent_of_their_mean_size": 15.5}, "RPBE against r²SCAN+rVV10": {"on_each_member's_sign": {"agree": 1, "disagree": 2}, "on_each_pair's_order": {"agree": 3, "disagree": 0}, "mean_difference": 0.83, "mean_absolute_difference_as_percent_of_the_mean_size": 204.1, "mean_absolute_difference_in_changes_between_members_as_percent_of_their_mean_size": 36.2}, "ωB97M-V on a cluster against r²SCAN+rVV10": {"on_each_member's_sign": {"agree": 2, "disagree": 1}, "on_each_pair's_order": {"agree": 3, "disagree": 0}, "mean_difference": 0.24, "mean_absolute_difference_as_percent_of_the_mean_size": 59.0, "mean_absolute_difference_in_changes_between_members_as_percent_of_their_mean_size": 12.1}}}, {"quantity": "the adsorption energy, in eV", "methods_and_checks": ["Plane-wave PAW DFT on slabs in VASP 6.6.1, with no zero-point terms. A learned potential proposed the structures, r²SCAN+rVV10 converged them, and any other method is a single point on those. Where 17 saddles from the same search were set against experiments, mostly for small molecules on silicon and metals, r²SCAN+rVV10's energy from the gas was off by 0.38 eV on average (70% of their mean size), and too low in 16. Against seven measured activation energies of eliminations from silanes, halodisilanes and germanes in the gas, r²SCAN+rVV10 with zero-point terms was off by 0.18 eV on average (8%), and missed our mark on the changes between like reactions (0.28 eV off, or about 100% of their mean size). On those molecules ωB97M-V (7%) and CCSD(T) (5%) met our marks. The highest step of one atom's removal didn't predict the measured activation energies of eight whole etches of Si and SiO₂, and missed our mark. Three of those, all by halogens or their atoms, had a stage for which no path to a stable product was found, and the other five were off by 0.8 eV on average (about 80%). These checks, and any counts of repeated searches, are from calculations in our DFT code, another code. The quickest 26 of 28 steps that were searched afresh in both codes had the same sort of outcome, though in one a search found only a part of the path. Their r²SCAN+rVV10 barriers and other energies differed by a mean 0.018 eV (under 2%), and by at most 0.05 eV but for two reaction energies (0.13 and 0.28 eV), whose searches probably found different products. The other 2 weren't compared. RPBE has no dispersion term, so can put a state that dispersion binds, as it does a large adsorbed molecule, far too high. The methods' agreement is therefore also counted without it. A value “on a cluster” is a hybrid's on the slab, corrected to the named method on a cluster that is cut from it, and so isn't independent of that hybrid's."], "members": [{"member": "HF", "note": "Its own record lists a doubt.", "r²SCAN+rVV10": -0.85, "CCSD(T) on a cluster": -0.68, "HSE06-D3(BJ)": -0.7, "rev-vdW-DF2": -0.73, "RPBE": -0.21, "ωB97M-V on a cluster": -0.71}, {"member": "H₂O", "note": "Its own record lists a doubt.", "r²SCAN+rVV10": -0.94, "CCSD(T) on a cluster": -0.73, "HSE06-D3(BJ)": -0.79, "rev-vdW-DF2": -0.81, "RPBE": -0.26, "ωB97M-V on a cluster": -0.79}, {"member": "NH₃", "note": "Its own record lists a doubt. Its path starts with one bond already parted, for which no saddle was located.", "r²SCAN+rVV10": -1.19, "CCSD(T) on a cluster": -0.92, "HSE06-D3(BJ)": -1.03, "rev-vdW-DF2": -1.07, "RPBE": -0.45, "ωB97M-V on a cluster": -1.0}, {"member": "none", "note": "Its own record lists a doubt.", "r²SCAN+rVV10": -0.28, "CCSD(T) on a cluster": -0.21, "HSE06-D3(BJ)": -0.23, "rev-vdW-DF2": -0.23, "RPBE": -0.01, "ωB97M-V on a cluster": -0.23}], "agreement": {"margin": 0.03, "all methods but CCSD(T) on a cluster and RPBE and ωB97M-V on a cluster": {"on_each_member's_sign": {"agree": 4, "disagree": 0}, "on_each_pair's_order": {"agree": 6, "disagree": 0}}, "all methods": {"on_each_member's_sign": {"agree": 3, "disagree": 0, "too_close_to_tell": 1}, "on_each_pair's_order": {"agree": 6, "disagree": 0}}, "HSE06-D3(BJ) against r²SCAN+rVV10": {"on_each_member's_sign": {"agree": 4, "disagree": 0}, "on_each_pair's_order": {"agree": 6, "disagree": 0}, "mean_difference": 0.127, "mean_absolute_difference_as_percent_of_the_mean_size": 15.6, "mean_absolute_difference_in_changes_between_members_as_percent_of_their_mean_size": 11.7}, "rev-vdW-DF2 against r²SCAN+rVV10": {"on_each_member's_sign": {"agree": 4, "disagree": 0}, "on_each_pair's_order": {"agree": 6, "disagree": 0}, "mean_difference": 0.105, "mean_absolute_difference_as_percent_of_the_mean_size": 12.9, "mean_absolute_difference_in_changes_between_members_as_percent_of_their_mean_size": 8.5}, "CCSD(T) on a cluster against r²SCAN+rVV10": {"on_each_member's_sign": {"agree": 4, "disagree": 0}, "on_each_pair's_order": {"agree": 6, "disagree": 0}, "mean_difference": 0.18, "mean_absolute_difference_as_percent_of_the_mean_size": 22.1, "mean_absolute_difference_in_changes_between_members_as_percent_of_their_mean_size": 22.7}, "RPBE against r²SCAN+rVV10": {"on_each_member's_sign": {"agree": 3, "disagree": 0, "too_close_to_tell": 1}, "on_each_pair's_order": {"agree": 6, "disagree": 0}, "mean_difference": 0.583, "mean_absolute_difference_as_percent_of_the_mean_size": 71.5, "mean_absolute_difference_in_changes_between_members_as_percent_of_their_mean_size": 51.4}, "ωB97M-V on a cluster against r²SCAN+rVV10": {"on_each_member's_sign": {"agree": 4, "disagree": 0}, "on_each_pair's_order": {"agree": 6, "disagree": 0}, "mean_difference": 0.132, "mean_absolute_difference_as_percent_of_the_mean_size": 16.3, "mean_absolute_difference_in_changes_between_members_as_percent_of_their_mean_size": 15.2}}}, {"quantity": "the reaction energy, in eV", "methods_and_checks": ["Plane-wave PAW DFT on slabs in VASP 6.6.1, with no zero-point terms. A learned potential proposed the structures, r²SCAN+rVV10 converged them, and any other method is a single point on those. Where 17 saddles from the same search were set against experiments, mostly for small molecules on silicon and metals, r²SCAN+rVV10's energy from the gas was off by 0.38 eV on average (70% of their mean size), and too low in 16. Against seven measured activation energies of eliminations from silanes, halodisilanes and germanes in the gas, r²SCAN+rVV10 with zero-point terms was off by 0.18 eV on average (8%), and missed our mark on the changes between like reactions (0.28 eV off, or about 100% of their mean size). On those molecules ωB97M-V (7%) and CCSD(T) (5%) met our marks. The highest step of one atom's removal didn't predict the measured activation energies of eight whole etches of Si and SiO₂, and missed our mark. Three of those, all by halogens or their atoms, had a stage for which no path to a stable product was found, and the other five were off by 0.8 eV on average (about 80%). These checks, and any counts of repeated searches, are from calculations in our DFT code, another code. The quickest 26 of 28 steps that were searched afresh in both codes had the same sort of outcome, though in one a search found only a part of the path. Their r²SCAN+rVV10 barriers and other energies differed by a mean 0.018 eV (under 2%), and by at most 0.05 eV but for two reaction energies (0.13 and 0.28 eV), whose searches probably found different products. The other 2 weren't compared. RPBE has no dispersion term, so can put a state that dispersion binds, as it does a large adsorbed molecule, far too high. The methods' agreement is therefore also counted without it. A value “on a cluster” is a hybrid's on the slab, corrected to the named method on a cluster that is cut from it, and so isn't independent of that hybrid's. A relay comes back unchanged, so it can't change this energy. Any differences here only show which forms of the surface and the product each case's search found."], "members": [{"member": "HF", "note": "Its own record lists a doubt. It's to the lowest product found, which is at another bond or site than the path. The path's own is -0.41 eV in r²SCAN+rVV10.", "r²SCAN+rVV10": -0.61, "HSE06-D3(BJ)": -0.5, "rev-vdW-DF2": -0.55, "RPBE": -0.39}, {"member": "H₂O", "note": "Its own record lists a doubt. It's to the lowest product found, which is at another bond or site than the path. The path's own is -0.41 eV in r²SCAN+rVV10.", "r²SCAN+rVV10": -0.61, "HSE06-D3(BJ)": -0.5, "rev-vdW-DF2": -0.55, "RPBE": -0.39}, {"member": "NH₃", "note": "Its own record lists a doubt. It's to the lowest product found, which is at another bond or site than the path. The path's own is -0.41 eV in r²SCAN+rVV10.", "r²SCAN+rVV10": -0.61, "HSE06-D3(BJ)": -0.5, "rev-vdW-DF2": -0.55, "RPBE": -0.39}, {"member": "none", "note": "Its own record lists a doubt. It's to the lowest product found, which is at another bond or site than the path. The path's own is -0.41 eV in r²SCAN+rVV10.", "r²SCAN+rVV10": -0.61, "HSE06-D3(BJ)": -0.5, "rev-vdW-DF2": -0.55, "RPBE": -0.4}], "agreement": {"margin": 0.03, "all methods but RPBE": {"on_each_member's_sign": {"agree": 4, "disagree": 0}, "on_each_pair's_order": {"agree": 0, "disagree": 0, "too_close_to_tell": 6}}, "all methods": {"on_each_member's_sign": {"agree": 4, "disagree": 0}, "on_each_pair's_order": {"agree": 0, "disagree": 0, "too_close_to_tell": 6}}, "HSE06-D3(BJ) against r²SCAN+rVV10": {"on_each_member's_sign": {"agree": 4, "disagree": 0}, "on_each_pair's_order": {"agree": 0, "disagree": 0, "too_close_to_tell": 6}, "mean_difference": 0.11, "mean_absolute_difference_as_percent_of_the_mean_size": 18.0, "mean_absolute_difference_in_changes_between_members_as_percent_of_their_mean_size": null}, "rev-vdW-DF2 against r²SCAN+rVV10": {"on_each_member's_sign": {"agree": 4, "disagree": 0}, "on_each_pair's_order": {"agree": 0, "disagree": 0, "too_close_to_tell": 6}, "mean_difference": 0.06, "mean_absolute_difference_as_percent_of_the_mean_size": 9.8, "mean_absolute_difference_in_changes_between_members_as_percent_of_their_mean_size": null}, "RPBE against r²SCAN+rVV10": {"on_each_member's_sign": {"agree": 4, "disagree": 0}, "on_each_pair's_order": {"agree": 0, "disagree": 0, "too_close_to_tell": 6}, "mean_difference": 0.217, "mean_absolute_difference_as_percent_of_the_mean_size": 35.7, "mean_absolute_difference_in_changes_between_members_as_percent_of_their_mean_size": null}}}]}